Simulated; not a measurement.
{"formula": "Mg2SnSe4", "space_group": "Pnma", "property": "large polarons", "method": {"name": "r²SCAN+rVV10, by Fröhlich's model and Feynman's solution of it, from the band masses, the Born charges and the vibrations at Γ, with the response to a field in r²SCAN", "program": "dft", "known_error": "In our tests on six simple semiconductors and halides, the electrons' coupling lay within 20% of the value that follows from measurements in five (listed by Devreese, arXiv:cond-mat/0004497) and was half of it in CuCl (whose measured phonon we took from memory), and holes, edges of d or f bands and compounds of Pb, Bi or Po weren't tested."}, "notes": ["Spin–orbit coupling is left out. Where an edge is made of the levels of Sn or Se, other than s levels, it can change that carrier's mass severalfold, and the other values change with the mass.", "Masses are in electron masses, at the polar phonons' energy from each band edge, and α is the Fröhlich coupling. The model leaves out short-range forces, which can trap a carrier whatever its α.", "Here k is in the reciprocal vectors of the cell that is given.", "The remaining notes are on the crystal's structure and ground state.", "The gap in r²SCAN+rVV10 is typically 20 to 30% too narrow, by our tests.", "With spin–orbit coupling a gap in r²SCAN+rVV10 is usually too narrow, so it needn't be nearer the real one than the gap without."], "caution": "The crystal's structure or ground state is in some doubt; see the notes after the results.", "values": {"electron_frohlich_coupling": 1.04, "electron_polaron_binding_meV": 35, "electron_polaron_mass_m_e": 0.56, "hole_frohlich_coupling": 1.73, "hole_polaron_binding_meV": 58, "hole_polaron_mass_m_e": 2.5, "mean_longitudinal_polar_phonon_meV": 33}, "structure": {"cell": {"a": 13.61, "b": 7.88, "c": 6.517}, "sites": [["Mg", "4a", 0, 0, 0], ["Mg", "4c", 0.2314, 0.25, 0.5006], ["Sn", "4c", 0.4116, 0.25, 0.92], ["Se", "4c", 0.0782, 0.25, 0.7562], ["Se", "4c", 0.4076, 0.25, 0.3032], ["Se", "8d", 0.1694, 0.5018, 0.239]], "relaxed_in": "r²SCAN+rVV10", "starting_structure": "a calculated one from the Materials Project"}, "ground_state": {"method": "r²SCAN+rVV10", "program": "dft", "energy_above_hull_meV_per_atom": 11, "magnetic_order": "none"}, "notes_on_the_results": {"notes": ["ε∞ is 6.18 and ε₀ is 11.1, and 1/ε∞ − 1/ε₀, as a mean over directions, is 0.0721. The longitudinal polar modes that screen most lie between 24 and 39 meV.", "Electrons, at a point near k = (0, 0, 0.33): the conductivity mass is 0.46, and α uses ⟨√m⟩² = 0.49. Summed over the polar modes, α is 1.04, and with a mean phonon of 33 meV the length √(ħ/2mω) is 15.4 Å. The polaron is bound by 34.6 meV, and its mass is 0.56. Another valley at Γ, 0.08 eV further from the gap, is left out.", "Holes, at Γ: the conductivity mass is 1.7, and α uses ⟨√m⟩² = 1.4, over 3 bands. Summed over the polar modes, α is 1.73, and with a mean phonon of 33 meV the length √(ħ/2mω) is 9.2 Å. The polaron is bound by 58.0 meV, and its mass is 2.5. With the band's anisotropy, the coupling is taken to add to the polaron's mass as α = 1.96 would in a round band. The bands' mixing, which is left out, would make the polaron heavier. By direction and band, the masses run from about 0.20 to 3.5 or more, so one mass stands for them only roughly.", "The remaining notes are on the crystal's structure and ground state.", "The ground state's band edges weren't searched for again with spin–orbit coupling, so its gap with that may be too wide."]}, "run_times": {"this_property": ["r²SCAN+rVV10 finite-difference Γ-point phonons with their ground state (28 atoms, 24 k-points): 4.7 min on 16 vCPUs (AMD EPYC).", "r²SCAN DFPT permittivity and Born charges with their ground state (28 atoms, 24 k-points, further k-points of its own for the field's response): 13 min on 4 vCPUs (Intel Xeon 6975P-C).", "r²SCAN+rVV10 single point with band energies, 4 runs (28 atoms, 18 k-points): from 8 s (bands at 4 k-points) to 45 s (bands at 106 k-points) on 16 vCPUs (AMD EPYC), summing to 1.7 min.", "r²SCAN+rVV10 single point with band energies (28 atoms, 18 k-points, bands at 1 k-point): 27 s on 4 vCPUs (AMD EPYC).", "Together these used 2.6 vCPU-hours."]}}